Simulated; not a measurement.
{"formula": "IrAl", "space_group": "Pm-3m", "property": "relaxed structure and ground state", "method": {"name": "PBE+D3", "program": "dft", "in_general": "The crystal is relaxed with density functional theory in a plane-wave PAW code, using PBE+D3, with spin. That is PBE, a GGA functional, with the D3(BJ) correction for dispersion forces. DFT starts from a learned potential's guess (PET-MAD or PET-OMat) where that lies near the starting structure, and from the starting structure too where the guess goes far. A few collinear magnetic orders are tried wherever a moment survives, and the relaxation keeps the starting symmetry unless such an order lowers it. All this is at 0 K, for perfectly ordered crystals, without zero-point energy, spin–orbit coupling or a Hubbard U."}, "values": {"volume_Å3_per_atom": 13.31, "density_g_per_cm3": 13.67, "formation_energy_eV_per_atom": -0.966, "band_gap_eV": 0.0, "magnetic_order": "none"}, "structure": {"cell": {"a": 2.986}, "sites": [["Ir", "1a", 0, 0, 0], ["Al", "1b", 0.5, 0.5, 0.5]], "relaxed_in": "PBE+D3", "starting_structure": "a calculated one from the Open Quantum Materials Database", "before_relaxation": {"space_group": "Pm-3m", "cell": {"a": 2.998}, "sites": [["Ir", "1a", 0, 0, 0], ["Al", "1b", 0.5, 0.5, 0.5]]}}, "notes_on_the_results": {"notes": ["Relaxed IrAl: space group Pm-3m, 2 atoms in the primitive cell, 13.31 Å³ per atom, 13.67 g/cm³", "Neighbours: Ir has 8 Al at 2.59 Å and 6 Ir at 2.99 Å. Al has 8 Ir at 2.59 Å and 6 Al at 2.99 Å.", "Formation energy: −0.966 eV per atom, from fcc Ir (space group Fm-3m) and fcc Al (space group Fm-3m).", "Magnetism: no moments. No lower state came from starting with parallel spins.", "Band gap (PBE+D3): none, so it is a metal. Its electrons could fill whole bands, but these overlap the next by at least 1.67 eV. The density of states at the Fermi level, averaged over about 0.1 eV, is 0.20 per eV per atom."]}, "run_times": {"this_calculation": ["The learned potential PET-MAD, first guess at the structure, which DFT may not use (2 atoms): 12 s on 4 vCPUs (AMD EPYC).", "PBE+D3 single point, 4 runs (2 atoms): from 4 s (500 k-points, spin-polarised) to 5 s (2,048 k-points, spin-polarised, light settings) on 4 vCPUs (AMD EPYC), summing to 17 s.", "PBE+D3 relaxation, 2 runs (2 atoms): 7 s (3,456 k-points, 5 steps) and 8 s (8,788 k-points, 4 steps) on 4 vCPUs (AMD EPYC).", "PBE+D3 single point with band energies (2 atoms, 1,458 k-points, bands at 288 k-points): 5 s on 4 vCPUs (AMD EPYC).", "s-dftd3, D3 dispersion energies at several volumes (2 atoms): 1 s on 4 vCPUs (AMD EPYC).", "Together these used 3.3 vCPU-minutes."]}}